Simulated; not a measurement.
{"material": "amorphous Ti₀.₉Y₀.₁O₁.₉₅ on Si", "family": "amorphous insulators on silicon, germanium and other cubic channels", "design": {"channel": "Si", "host": "Ti", "guest": "Y", "share": 0.1, "nitrogen": 0}, "what": "band alignment of amorphous Ti₀.₉Y₀.₁O₁.₉₅ and Si(001), as the mean of 10 stacks", "method": "A stack is periodic, with two abrupt interfaces on Si(001), and has no native oxide, interlayer or hydrogen. No fixed charge is added. The insulator has just enough extra anions to take the electrons of the faces' cut bonds. The insulator was melted and quenched between the faces by the learned potential PET-MAD, with every mass set to 25 u, under restraints that keep the channel whole, its back bonds free of anions, the anions apart and the film unpolarised. Then r²SCAN relaxed it for up to about eight steps at one k-point, with the channel's inner planes held, and lined up the two sides by the potentials at their atoms. The insulator's edges are medians over 6 cells of the glass alone, which PET-MAD quenched and r²SCAN relaxed. They are from PBE0 with 1/ε∞ of exact exchange, in one snapshot of PET-MAD's zero-point and 300 K vibrations. The channel's edges are HSE06's at r²SCAN's lattice, with the valence edge raised as spin–orbit coupling raises r²SCAN's. The code is our DFT code, but for the channel's lattice and spin–orbit shift and the glass's ε∞, which are VASP's. VASP is version 6.6.1, in our patched build r9 for the channel, and our patched build r10 for the permittivity. Stacks and cells of the glass are tested by their structures, with limits of our own, and those that fail are left out of the means. A stack fails if no chain of bonds leads through its insulator, if it holds a molecule of N₂, or if it partly crystallised. A cell of the glass fails for either of the last two reasons, and also counts as partly crystallised if neighbouring cations' bond-order vectors q₆ overlap by over 0.5 on average. One with a bond between two anions is also run in r²SCAN on 2×2×2 k-points, and fails unless it has a gap of at least 0.5 eV there. Any that fail several tests are counted under only one. The method's own check against measurements was made without these tests. In 4 of the 6 cells of the glass that count, the conduction edge passes over a different number of empty levels in the snapshot than at rest, so its shift with the vibrations is partly a change of level. PET-MAD gives forces in two ways, as the gradient of its energy and by a quicker direct prediction, which needn't agree with it. The glass alone was quenched with the gradient. The stacks, and the glasses in the method's own check against measurements, were quenched with the direct forces. On average, the middles of the stacks' films are 96% as dense as the glass. The optical permittivity is from r²SCAN in VASP.", "check_against_measurements": {"summary": "This method failed its check, against internal photoemission from one group on 12 channels and photoemission from seven groups on silicon. Between channels, a change in the insulator's conduction edge over the channel's valence edge was 0.68 eV off (root mean square), where 0.5 was allowed and predicting no change gives 0.70. A change of insulator was 0.69 eV off for electrons, against 0.64, and 0.87 for holes, against 0.92. Without silica, both were about twice as far off as predicting no change. Against internal photoemission, the conduction edges of insulators other than silica lay 0.5 eV too low on silicon, on average, and 0.5 eV too high on germanium. Barriers for holes were 0.7 eV too high on average, and Al₂O₃'s and HfO₂'s on silicon 0.9 to 2.3 eV too high. Nine of the alloy channels weren't compared, SiGe among them. The channel's gap, which the barrier for electrons subtracts, is unchecked, as are the density, the permittivity and the bonds.", "properties": {}}, "caveats": ["The potential feels no long-range field, and it sets where the ions near the interface end up, and so the interface's dipole. Melting eight pairs again in r²SCAN moved their mean barriers by up to 0.7 eV, and the standard errors leave that out.", "A stack has a gap if r²SCAN gives it over 0.3 eV at its one k-point. The others are averaged in, and the mean is unsound if they are the majority.", "By our own rule, a cell is partly crystallised if its cations' strongest Bragg peak is over half a perfect crystal's. Glassy ones have 0.15 to 0.4 of it, and some lie between.", "The hybrid's gaps of these glasses can miss those of real films by about 2 eV either way. Silica's is 9.9 eV against a measured 8.9 (Afanas'ev and Stesmans, 2000)."], "against_photoemission": "This very pair wasn't compared. In the check's TiO₂ on Si, the barrier for holes is 1.13 eV above one group's measured value. This design may miss by another amount.", "percent_of_stacks_with_a_gap": 70.0, "channel_gap_ev": 1.117, "values": {"electron_barrier_ev": 0.288, "hole_barrier_ev": 3.496, "insulator_gap_ev": 4.901, "density_g_cm3": 3.487, "optical_permittivity": 4.427}, "standard_errors_of_sampling": {"electron_barrier_ev": 0.083, "hole_barrier_ev": 0.083, "insulator_gap_ev": 0.052, "density_g_cm3": 0.032, "optical_permittivity": 0.047}, "standard_deviation_between_stacks_ev": 0.246, "with_the_glass_edges_from": {"r2scan": {"electron_barrier_ev": -0.435, "hole_barrier_ev": 2.789}, "hse06": {"electron_barrier_ev": 0.121, "hole_barrier_ev": 3.433}, "dielectric_dependent_pbe0_at_rest": {"electron_barrier_ev": 0.383, "hole_barrier_ev": 3.704}}, "tests_of_the_structures": {"stacks": {"calculated": 10, "passed": 10}, "cells_of_the_glass": {"calculated": 6, "passed": 6}}, "definitions": "The barrier for holes is the channel's valence edge less the insulator's, and that for electrons is the insulator's conduction edge less the channel's. By our own rule, the glass's valence edge passes over one filled level for every 20 anions, which in oxides usually puts it 0.2 to 0.7 eV under the highest, and with nitrogen can put it further. Its conduction edge passes over up to as many empty levels that are spread over fewer than ten atoms.", "run_times": ["r²SCAN and HSE06 on the channel's crystal in our DFT code (8 atoms): 26 s on 16 vCPUs (Intel Xeon).", "melt and quench of the insulator on the channel with PET-MAD, 10 runs (219 atoms): 525 to 1,972 s each on 16 vCPUs (AMD EPYC, Intel Xeon).", "r²SCAN relaxation of the stack in our DFT code, 10 runs (219 atoms): 148 to 426 s each on 16 vCPUs (AMD EPYC, Intel Xeon).", "melt, quench and vibrations of the glass with PET-MAD, on its energy's gradient, 6 runs (106 atoms): 2,043 to 2,252 s each on 4 vCPUs (Intel Xeon).", "r²SCAN relaxation of the glass in our DFT code, 6 runs (106 atoms): 168 to 491 s each on 16 vCPUs (AMD EPYC, Intel Xeon).", "levels of the glass in our DFT code, once with HSE06 and twice with dielectric-dependent PBE0, 6 runs (106 atoms): 276 to 435 s each on 16 vCPUs (AMD EPYC)."]}